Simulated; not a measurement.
{"property": "core-level binding energies and their shifts (XPS)", "surface": "bare cubic TaN(100), distorted", "species": "What this step leaves on the surface.", "step": "Dissociative adsorption, on bare cubic TaN(100), distorted: MoO₂Cl₂ dissociates at its bond to Cl", "equation": "MoO₂Cl₂ → MoO₂Cl* + Cl*", "notation": "A star marks what is bound to the surface.", "molecules": ["MoO₂Cl₂, dichlorodioxomolybdenum"], "structure_from": "r²SCAN+rVV10 in our DFT code relaxed it, after a search with a learned potential. In that functional the step's energy is -5.79 eV, where a negative one is downhill. That doesn't show that the step occurs, and the product may have lower forms.", "series": ["Core levels after a step on several surfaces: MoO₂Cl₂ dissociates at its bond to Cl, changing the surface", "Core levels after a step on bare cubic TaN(100), distorted: a precursor of Mo dissociates at its bond to Cl, changing the rest of the precursor", "Core levels after a step on bare cubic TaN(100), distorted: MoO₂Cl₂ loses one Cl after another, the first as it arrives from the gas, changing the number of ligands already lost"], "slab": "The slab was cut from the bulk crystal, with 3 atomic layers. The lowest is held at the bulk's places. The best arrangements from annealing with the learned potential PET-MAD-S were at most 0.01 eV lower in DFT. Here its cell has 48 Ta, 48 N, Mo, 2 O and 2 Cl in all, on 1.54 nm², which makes 0.65 of the added species per nm². Real cubic TaN has vacancies. This perfect, thin slab distorts, which lifts one top N in four and lowers the energy by about 0.17 eV for each top Ta. That pattern is this cell's, not a measured one, and an adsorbate can change it. The clean face is metastable, as a rearranged form of a slab of 64 atoms lies about 0.9 eV lower in r²SCAN+rVV10.", "definition": "A binding energy is the energy that takes one electron out of that atom's core shell, with the other electrons relaxed and the nuclei held, as in the main line of an X-ray photoelectron spectrum (XPS). It counts from the Fermi level. For a shift from a gas, the clean face's work function is added. A shift is this line less the other, so that a positive one is a higher binding energy. Its initial-state part is the change in the depth of the shell's Kohn–Sham level without a hole, and its final-state part is the rest, which is negative where the hole is better screened. Satellites, multiplets and vibrations are left out.", "method": "Plane-wave PAW DFT in VASP 6.6.1, in r²SCAN, RPBE and PBEsol, all on that one structure, with a cutoff of 450 eV, real-space projectors, Gaussian smearing of 0.15 eV, a Γ-centred 3×3 mesh, and the Coulomb kernel cut off across the vacuum. The PAW files are Ta_pv, N_GW, Mo_sv, O and Cl_GW. Each energy is the difference of two self-consistent total energies, with and without the hole (ΔSCF). The hole is spherical and has no spin, and the rest of the core is frozen. The runs are spin-polarised, with a free moment. The electron goes to the Fermi level. Our own classical correction, for a charge and its mirror image with the calculated dipole, takes out the repulsion of the hole's periodic images. Charges are Bader's, from critic2, and count the hole's own. They're only a rough guide to a shift, since a hole makes its atom's basin swell, and the border between two atoms of one element moves easily. So a species' gain of Bader electrons overstates what the hole draws from the slab, most of all where its atom is bonded to the surface. A bond here is a distance within about 0.4 Å of the sum of two covalent radii.", "scale": "The calculation gives only differences, so each functional is made to match one measured line of each element, which no shift depends on: Mo 3d5/2 at 227.9 eV from the Fermi level in molybdenum (as given by the X-Ray Data Booklet); Cl 2p3/2 at 207.39 eV in HCl gas (as given by Beach, 1985); O 1s at 539.9 eV in H2O gas (as given by Ozaki et al., 2016); Ta 4f7/2 at 21.6 eV from the Fermi level in tantalum (as given by the X-Ray Data Booklet); N 1s at 405.52 eV in NH3 gas (as given by Jana and Herbert, 2023).", "known_errors": "Our lab check was on faces of metals, clean and with atoms or small molecules. r²SCAN missed 19 measured shifts of the substrate's own top atoms by 0.07 eV on average, or 20% of their mean size (RPBE by 0.06 eV and PBEsol by 0.06 eV), and by 0.1 at most, and had the right sign in 15 of the 15 of 0.2 eV or more. It missed 34 binding energies by 0.20 eV on average, or 0.05% (RPBE by 0.26 eV and PBEsol by 0.27 eV), and by 0.7 at most. In a change of those from one species or surface to another it missed by 0.29 eV, or 23% of the changes' mean size. That met our own marks. It had no case like this one, with such a species on this sort of substrate, so these values' errors may be larger. A transition metal's own line in a compound is less sure: r²SCAN missed 6 measured shifts of Ti, Cr, Fe and Co between gases by 0.45 eV on average, or 18% (HSE06 by 0.30 eV). The scale of Mo and Ta is set in a metallic crystal, and carries over to other materials less well. On such scales r²SCAN's binding energies of gases were off from measurements by -0.1 to +0.1 eV for Sn, -1.2 to -0.3 eV for Ti, -1.1 to -0.3 eV for Cr, +0.3 to +0.4 eV for Fe and +0.2 to +0.9 eV for Co (at most 0.3%), and no other element was tested. A distance between such a line and another element's has that error too, and shifts between like compounds should be surer. On the molecules by which we chose the PAW files, r²SCAN's shifts differed on average from those of all-electron PySCF, whose whole core relaxes, by 0.17 eV for Mo (3%; 4 molecules; 0.04 eV in the final-state part alone), 0.09 eV for Cl (3%; 7 molecules; 0.03 eV in the final-state part alone), 0.03 eV for O (2%; 8 molecules; 0.05 eV in the final-state part alone), 0.19 eV for Ta (6%; 3 molecules; 0.07 eV in the final-state part alone) and 0.04 eV for N (1%; 8 molecules; 0.02 eV in the final-state part alone). In tests on Al, Cu or Ru, a line moved by 0.02 eV on average and 0.07 at most with the holes twice as far apart, at the same coverage (6 holes, in PBEsol); by 0.01 eV on average and 0.02 at most with a finer k-mesh (6 holes, in PBEsol); by 0.04 eV on average and 0.14 at most with a cutoff of 600 eV and exact projectors (6 holes, in r²SCAN). At the top of a tall species the holes' distance moved one by 0.11 eV. No thicker slab of a metal was tested. No shift of a surface species from a free molecule was checked against measurements, and such a one also has the error of the face's vacuum level. The lines are for this coverage, and include the field of the species in the other cells. In three PBEsol tests outside metals, a quarter of the coverage moved a line by 0.14 to 0.37 eV, or 14 to 27% of the species' change to the vacuum level. A line also depends on its structure: bonds 0.02 Å shorter moved one molecule's Hf 4f by 0.22 eV.", "doubts_on_the_structure": ["The program warned of the electronic state or energy of the lowest product (changed order, density in vacuum, unconfirmed state).", "Each line's atom is described by its bonds in the structure that was used."], "substrate": {"about": "Its own lines are of a hole in a supercell of 128 atoms of the bulk crystal, at the slab's calculated lattice. The scales' crystals have lattices of their own, so even a pure metal's line can differ a little from the one that sets its scale.", "doubt": "Ta's levels in the clean slab's middle lie 0.8 eV higher than the bulk's, from the Fermi level in r²SCAN. So the slab is probably too thin, or too distorted, and its lines and shifts may be off by as much.", "binding_energy_eV": {"Ta 4f7/2": {"r²SCAN": 24.02, "RPBE": 23.92, "PBEsol": 23.89}, "N 1s": {"r²SCAN": 398.42, "RPBE": 398.45, "PBEsol": 398.64}}, "clean_face's_work_function_eV": {"r²SCAN": 3.28, "RPBE": 3.18, "PBEsol": 3.49}, "work_function_with_the_species_in_r²SCAN_eV": 4.53}, "lines": [{"line": "Mo 3d5/2", "atom": "Mo1", "which_is": "Mo in ClMoO2, bonded to 2 O and Cl, and to N and Ta of the surface", "atoms_like_it_with_itself": 1, "bond_lengths_ang": {"O": [1.93, 1.95], "Cl": [2.27], "surface N": [2.26], "surface Ta": [2.5]}, "height_over_the_clean_face's_outermost_heavy_atom_ang": 1.5, "binding_energy_eV": {"r²SCAN": 228.57, "RPBE": 228.49, "PBEsol": 228.51}, "shifts": [{"from": "free MoO2Cl2's Mo bonded to 2 O and 2 Cl", "eV": {"r²SCAN": -7.77, "RPBE": -7.48, "PBEsol": -7.15}, "initial-state_part_in_r²SCAN_eV": -3.72, "final-state_part_in_r²SCAN_eV": -4.05}], "in_r²SCAN": {"bader_charge_without_and_with_the_hole_e": [1.4, 1.03], "species'_gain_of_bader_electrons_with_the_hole": 1.19, "correction_for_the_hole's_images_already_included_eV": 0.0}}, {"line": "Cl 2p3/2", "atom": "Cl2", "which_is": "Cl, bonded to Ta of the surface", "atoms_like_it_with_itself": 1, "bond_lengths_ang": {"surface Ta": [2.37]}, "height_over_the_clean_face's_outermost_heavy_atom_ang": 1.8, "binding_energy_eV": {"r²SCAN": 198.25, "RPBE": 198.28, "PBEsol": 198.24}, "shifts": [{"from": "free MoO2Cl2's Cl bonded to Mo", "eV": {"r²SCAN": -5.02, "RPBE": -4.97, "PBEsol": -4.84}, "initial-state_part_in_r²SCAN_eV": -2.79, "final-state_part_in_r²SCAN_eV": -2.23}], "in_r²SCAN": {"bader_charge_without_and_with_the_hole_e": [-0.63, 0.01], "species'_gain_of_bader_electrons_with_the_hole": 0.47, "correction_for_the_hole's_images_already_included_eV": -0.02}}, {"line": "O 1s", "atom": "O3", "which_is": "O in ClMoO2, bonded to Mo, and to Ta of the surface", "atoms_like_it_with_itself": 2, "bond_lengths_ang": {"Mo": [1.93], "surface Ta": [1.92]}, "height_over_the_clean_face's_outermost_heavy_atom_ang": 1.4, "binding_energy_eV": {"r²SCAN": 530.03, "RPBE": 530.05, "PBEsol": 530.23}, "shifts": [{"from": "free MoO2Cl2's O bonded to Mo", "eV": {"r²SCAN": -5.08, "RPBE": -5.02, "PBEsol": -4.75}, "initial-state_part_in_r²SCAN_eV": -2.42, "final-state_part_in_r²SCAN_eV": -2.66}], "in_r²SCAN": {"bader_charge_without_and_with_the_hole_e": [-1.08, -0.72], "species'_gain_of_bader_electrons_with_the_hole": 0.79, "range_of_the_like_atoms'_initial-state_shifts_from_this_one_eV": [0.0, 0.23], "correction_for_the_hole's_images_already_included_eV": 0.0}}, {"line": "Cl 2p3/2", "atom": "Cl4", "which_is": "Cl in ClMoO2, bonded to Mo", "atoms_like_it_with_itself": 1, "bond_lengths_ang": {"Mo": [2.27]}, "height_over_the_clean_face's_outermost_heavy_atom_ang": 3.5, "binding_energy_eV": {"r²SCAN": 198.15, "RPBE": 198.23, "PBEsol": 198.23}, "shifts": [{"from": "free MoO2Cl2's Cl bonded to Mo", "eV": {"r²SCAN": -5.12, "RPBE": -5.02, "PBEsol": -4.85}, "initial-state_part_in_r²SCAN_eV": -2.7, "final-state_part_in_r²SCAN_eV": -2.42}], "in_r²SCAN": {"bader_charge_without_and_with_the_hole_e": [-0.54, 0.02], "species'_gain_of_bader_electrons_with_the_hole": 0.79, "correction_for_the_hole's_images_already_included_eV": -0.06}}, {"line": "Ta 4f7/2", "atom": "Ta5", "which_is": "surface Ta bonded to 5 N, and to O of the species", "atoms_like_it_with_itself": 2, "bond_lengths_ang": {"N": [2.16, 2.21, 2.28, 2.28, 2.33], "species O": [1.92]}, "height_over_the_clean_face's_outermost_heavy_atom_ang": -0.5, "binding_energy_eV": {"r²SCAN": 24.33, "RPBE": 24.12, "PBEsol": 24.06}, "shifts": [{"from": "the substrate's own line", "eV": {"r²SCAN": 0.3, "RPBE": 0.2, "PBEsol": 0.17}, "initial-state_part_in_r²SCAN_eV": 0.08, "final-state_part_in_r²SCAN_eV": 0.22}], "in_r²SCAN": {"bader_charge_without_and_with_the_hole_e": [2.18, 1.7], "range_of_the_like_atoms'_initial-state_shifts_from_this_one_eV": [0.0, 0.14], "correction_for_the_hole's_images_already_included_eV": 0.0}}, {"line": "N 1s", "atom": "N6", "which_is": "surface N bonded to 5 Ta, and to Mo of the species", "atoms_like_it_with_itself": 1, "bond_lengths_ang": {"Ta": [2.16, 2.23, 2.24, 2.28, 2.33], "species Mo": [2.26]}, "height_over_the_clean_face's_outermost_heavy_atom_ang": -0.6, "binding_energy_eV": {"r²SCAN": 397.48, "RPBE": 397.56, "PBEsol": 397.78}, "shifts": [{"from": "the substrate's own line", "eV": {"r²SCAN": -0.94, "RPBE": -0.89, "PBEsol": -0.86}, "initial-state_part_in_r²SCAN_eV": -0.9, "final-state_part_in_r²SCAN_eV": -0.04}], "in_r²SCAN": {"bader_charge_without_and_with_the_hole_e": [-1.73, -1.45], "correction_for_the_hole's_images_already_included_eV": 0.0}}, {"line": "Ta 4f7/2", "atom": "Ta7", "which_is": "surface Ta bonded to 5 N, and to Cl of the species", "atoms_like_it_with_itself": 1, "bond_lengths_ang": {"N": [2.15, 2.17, 2.2, 2.28, 2.33], "species Cl": [2.37]}, "height_over_the_clean_face's_outermost_heavy_atom_ang": -0.6, "binding_energy_eV": {"r²SCAN": 24.18, "RPBE": 24.0, "PBEsol": 23.96}, "shifts": [{"from": "the substrate's own line", "eV": {"r²SCAN": 0.16, "RPBE": 0.09, "PBEsol": 0.07}, "initial-state_part_in_r²SCAN_eV": 0.15, "final-state_part_in_r²SCAN_eV": 0.01}], "in_r²SCAN": {"bader_charge_without_and_with_the_hole_e": [2.1, 1.58], "correction_for_the_hole's_images_already_included_eV": 0.0}}, {"line": "Ta 4f7/2", "atom": "Ta8", "which_is": "surface Ta bonded to 5 N, and to Mo of the species", "atoms_like_it_with_itself": 1, "bond_lengths_ang": {"N": [2.22, 2.25, 2.27, 2.33, 2.34], "species Mo": [2.5]}, "height_over_the_clean_face's_outermost_heavy_atom_ang": -0.5, "binding_energy_eV": {"r²SCAN": 23.5, "RPBE": 23.36, "PBEsol": 23.34}, "shifts": [{"from": "the substrate's own line", "eV": {"r²SCAN": -0.53, "RPBE": -0.55, "PBEsol": -0.56}, "initial-state_part_in_r²SCAN_eV": -0.73, "final-state_part_in_r²SCAN_eV": 0.2}], "in_r²SCAN": {"bader_charge_without_and_with_the_hole_e": [1.62, 1.13], "correction_for_the_hole's_images_already_included_eV": 0.0}}], "agreement_of_the_functionals": {"shifts_whose_sign_they_agree_on": 7, "shifts_whose_sign_they_disagree_on": 0, "other_shifts_within_0.1_eV_of_zero_in_one_or_more": 1, "their_mean_span": "0.22 eV, or 7% of the shifts' mean size"}, "clean_face's_top_atoms'_binding_energies_in_r²SCAN_eV": ["N bonded to 5 Ta, 0.0 Å deep: 397.65", "Ta bonded to 5 N, 0.7 Å deep: 23.85", "N bonded to 5 Ta, 0.6 Å deep: 397.33"], "structure": {"about": "In Å, with z along the outward normal. The atoms with lines are numbered, and the rest of the species and the slab's nearest atoms follow.", "cell_ang": [[12.409, 0.0, 0.0], [0.0, 12.409, 0.0], [0.0, 0.0, 19.0]], "atoms": ["Mo1 0.00 0.00 0.00", "Cl2 -4.35 -1.16 0.32", "O3 1.68 -0.93 -0.07", "Cl4 -0.79 -0.76 1.99", "Ta5 2.10 -1.16 -1.93", "N6 0.61 0.55 -2.11", "Ta7 -4.19 -1.18 -2.05", "Ta8 -1.10 -1.02 -2.00", "O -0.75 1.80 -0.01", "Ta -1.17 1.89 -1.84", "N -2.80 0.46 -2.02", "Ta 0.27 0.45 -4.23", "N 3.62 -2.67 -1.67", "N -2.60 -2.65 -1.92", "N -5.77 -2.71 -2.04", "N 3.56 0.50 -1.91", "Ta 2.15 2.17 -2.17", "N 0.42 -2.69 -2.09", "N -4.21 -0.92 -4.32", "N 1.99 -0.94 -4.24", "N -5.82 0.48 -2.07", "N -1.13 -1.28 -4.33", "N 2.01 1.84 -4.29", "Ta -2.83 -2.66 -4.19", "Ta 5.01 -1.10 -2.19", "Ta 2.07 -4.09 -2.18", "Ta 3.42 -2.65 -4.14", "Ta -5.55 -2.65 -4.24", "N 0.47 3.59 -2.05", "Ta -2.48 0.45 -4.23", "Ta -4.12 -4.26 -2.17", "N -2.62 3.54 -1.82", "N -1.10 2.17 -4.21"]}, "run_times": ["the ground state of a slab in VASP, in PBEsol and then RPBE and then r²SCAN (101 atoms): 2,796 s on 32 vCPUs (AMD EPYC).", "a core hole of a slab in VASP, in PBEsol and then RPBE and then r²SCAN, 8 runs (101 atoms): 2,317 to 4,986 s each on 32 vCPUs (AMD EPYC, Intel Xeon)."]}